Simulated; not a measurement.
{"formula": "CaFeV(P2O7)2", "space_group": "P1", "property": "refractive index and optical absorption", "method": {"name": "r²SCAN+U by independent particles, moved to HSE06's gap, without excitons, local fields, phonons or spin–orbit coupling", "program": "dft", "known_error": "We have no test on magnets, and in our tests on 54 other crystals with direct gaps over 1.2 eV, it missed the refractive index measured below the gap by 3% on average."}, "notes": ["HSE06 can hold up moments and open a false gap in a compound that is really a metal, as many with one d electron or a mixed valence are.", "The onsets share the error of HSE06's gap. In our tests on 44 magnetic insulators of 3d metals, HSE06 missed the measured gap, mostly an edge of absorption, by 0.7 eV on average, and was usually too wide.", "Coordinates of k are in the reciprocal axes of the conventional cell.", "The remaining notes are on the crystal's structure and ground state.", "In our tests on oxides, the gap in r²SCAN with a U missed measured ones by 0.5 eV on average, and was about as often too wide as too narrow.", "r²SCAN+U can choose the wrong magnetic order, or give one to a crystal that really has none."], "caution": "Some of these results are doubtful; see the notes after them.", "structure": {"cell": {"a": 4.868, "b": 7.059, "c": 8.245, "alpha": 88.1, "beta": 89.58, "gamma": 69.76}, "sites": [["Ca", "1a", 0.1931, -0.0391, -0.0016], ["Fe", "1a", 0.914, 0.4518, 0.13], ["V", "1a", 0.4863, 0.8822, 0.6069], ["P", "1a", 0.0944, 0.6364, 0.7906], ["P", "1a", 0.3042, 0.6729, 0.3035], ["P", "1a", 0.4949, 0.244, 0.8979], ["P", "1a", 0.9003, 0.079, 0.3955], ["O", "1a", 0.0861, 0.9059, 0.2682], ["O", "1a", 0.0938, 0.0695, 0.5401], ["O", "1a", 0.1175, 0.5421, 0.294], ["O", "1a", 0.2999, 0.2518, 0.0471], ["O", "1a", 0.2821, 0.7714, 0.7794], ["O", "1a", 0.315, 0.4123, 0.7683], ["O", "1a", 0.4447, 0.6673, 0.4642], ["O", "1a", 0.5071, 0.6539, 0.1551], ["O", "1a", 0.5414, 0.0448, 0.8172], ["O", "1a", 0.6345, 1.0248, 0.4386], ["O", "1a", 0.7786, 0.2731, 0.9438], ["O", "1a", 0.8699, 0.6789, 0.6586], ["O", "1a", 0.8301, 0.266, 0.2866], ["O", "1a", 0.973, 0.6528, 0.9632]], "relaxed_in": "r²SCAN+U (U = 2.5 eV on Fe and 1 eV on V)", "starting_structure": "a calculated one from the Alexandria database"}, "values": {"refractive_index_at_long_wavelengths": 1.71, "electronic_permittivity": 2.91, "refractive_index_at_589_nm": 1.76, "refractive_index_at_589_nm_by_polarisation": {"at 47° from b": 1.71, "at 32° from c": 1.77, "at 40° from a": 1.79}, "birefringence_at_long_wavelengths": 0.052, "birefringence_at_589_nm": 0.073, "abbe_number": null, "onset_of_direct_absorption_at_1_per_μm_eV": 2.38, "onset_above_band_gap_eV": 0.02, "onset_of_direct_absorption_at_10_per_μm_eV": 4.34, "direct_absorption_at_589_nm_per_μm": 0, "efficiency_of_an_ideal_solar_cell_0.5_μm_thick_by_direct_absorption_percent": 7.7}, "ground_state": {"method": "r²SCAN+U", "program": "dft", "energy_above_hull_meV_per_atom": 27, "magnetic_order": "ferrimagnetic", "kind_of_order_is_decided_in_this_method": false}, "notes_on_the_results": {"notes": ["Every transition is moved up by 1.20 eV, which makes the least direct gap 2.37 eV, as in HSE06. That is also its band gap, to within 0.02 eV.", "The transition across r²SCAN+U's least direct gap, at the zone-boundary point k = (0.5, 0, 0), is weak: its Kane energy 2|p|²/m is 0.01 eV, as a mean over polarisations. No transition at that point up to 3.0 eV higher has a mean Kane energy of 1 eV.", "Some polarisation reaches 1 per μm at 2.37 eV, and at 2.45 eV all of them do, a spread of 0.08 eV. The first polarisation lies at 46° from b and the last at 45° from a, 87° apart.", "Up to 9 eV, the mean ε₂, smoothed by 0.1 eV, has 5 peaks, of which the lowest in energy and the most prominent are 0.37 at 2.5 eV, 1.0 at 5.2 eV, 1.0 at 6.6 eV and 1.3 at 8.3 eV.", "The mean index doesn't rise from 656 nm to 486, where it is 1.74 and 1.69, so it has no Abbe number.", "Sunlight (AM1.5G) offers 8.1 mA/cm² above the band gap of 2.36 eV, of which a film 500 nm thick on a mirror, with no reflection at its front, absorbs 4.1. With only the radiative loss of a perfect absorber with that gap, a film's efficiency would be 7.7%. That is as uncertain as the absorption near the edge.", "The shift exceeds the gap that it corrects, so the strength of the absorption near the edge is uncertain. Where that absorption is strong, the index is uncertain too, even at long wavelengths. In a magnet one shift for all transitions is crude, and those within an ion's own shell, which colour many such crystals, are missing.", "The remaining notes are on the crystal's structure and ground state.", "The crystal's relaxation moved far from the starting structure.", "Another structure of this formula, one from the Materials Project in space group P1 too but with its atoms arranged differently, lies 8 meV per atom below the crystal.", "The magnetic order is undecided, since the lowest states are too close to rank with confidence."]}, "run_times": {"this_property": ["HSE06 single point with band energies (21 atoms, 30 k-points, bands at 7 k-points, spin-polarised): 85 s on 16 vCPUs (AMD EPYC).", "r²SCAN+U single point with independent-particle optics (21 atoms, 160 k-points, 148 bands, k·p interpolation between the k-points, spin-polarised): 2.7 min on 16 vCPUs (AMD EPYC).", "r²SCAN+U single point with independent-particle optics (21 atoms, 160 k-points, 1 k-point for the optics, 42 empty bands, spin-polarised): 2.5 min on 16 vCPUs (AMD EPYC).", "Together these used 1.8 vCPU-hours."]}}